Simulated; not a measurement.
{"formula": "Ti2IrPdCu2Al2", "space_group": "P-4m2", "property": "optical response and colour of a metal", "method": {"name": "r²SCAN", "program": "dft", "known_error": "In our tests on 21 metals, its reflectance near 633 nm missed the measured one by 4 percentage points in the median, but by 19 to 28 in copper, TiN and AuAl₂, and in an earlier test by 38 in VN."}, "notes": ["The spectrum is that of independent particles, without local fields or spin–orbit coupling. The free electrons' damping isn't calculated, but taken as 0.1 eV. The transitions between bands are smeared by 0.1 eV, and their lifetimes, which would smooth peaks and dips, are left out.", "A reflectance is a flat surface's at normal incidence, and the colour is that of its mirror reflection in daylight. They and ε are means over polarisations. The film is free-standing and has that mean ε, and the sunlight is AM1.5G. The sphere is far smaller than the wavelength, and a value for a range is a mean over photon energy. The dip is the lowest clear local minimum from 390 to 750 nm, and its place is only rough.", "r²SCAN puts the filled d bands of Cu too high, so any transitions from them begin too low, in a true metal by some tenths of an eV.", "The lowest plasmon is taken as the first energy at which ε₁ rises through zero with an ε₂ under 2, or under 5 if that zero is sharp. The strongest peak of energy loss can lie far higher. Over 8 eV ε₁ often grazes zero, so the plasmon can be many eV wide, and another zero could have counted. Its energy hasn't been tested against measurement."], "values": {"unscreened_plasma_energy_of_free_electrons_eV": 3.08, "polarisation_of_plasmon_and_onset": "none, as they are those of the mean ε", "lowest_plasmon_eV": 16.03, "interband_onset_eV": null, "reflectance_percent": {"450 nm": 40, "550 nm": 49, "633 nm": 55, "650 nm": 56}, "permittivity_at_633_nm": {"ε1": -0.24, "ε2": 21}, "dip_in_reflectance": {"wavelength_nm": 480, "reflectance_percent": 39}, "interband_ε2": {"0.5 eV": 11, "0.75 eV": 7.2, "1 eV": 39, "1.25 eV": 29, "1.5 eV": 26, "2 eV": 20, "3 eV": 12, "5 eV": 13}, "plasmonic_quality_−ε1/ε2_at_633_nm": 0.01, "colour_CIELAB": {"L*": 75, "a*": 2, "b*": 10, "C*": 11}, "sunlight_absorbed_by_an_opaque_piece_percent": 48, "daylight_through_a_10_nm_film_percent": 28, "width_of_hyperbolic_range_eV": 0.0, "absorption_of_a_small_sphere_in_water_um2_per_um3": {"400 to 700 nm": 14, "700 to 1350 nm": 4.1}, "mean_interband_ε2_from_800_to_2500_nm": 23}, "structure": {"cell": {"a": 4.3, "c": 6.088}, "sites": [["Ti", "2g", 0, 0.5, 0.2435], ["Ir", "1a", 0, 0, 0], ["Pd", "1c", 0.5, 0.5, 0.5], ["Cu", "1b", 0.5, 0.5, 0], ["Cu", "1d", 0, 0, 0.5], ["Al", "2g", 0, 0.5, 0.7501]], "relaxed_in": "r²SCAN", "starting_structure": "a calculated one from the Open Quantum Materials Database"}, "ground_state": {"method": "r²SCAN", "program": "dft", "energy_above_hull_meV_per_atom": 25, "magnetic_order": "none"}, "notes_on_the_results": {"notes": ["The mean ε₁ first rises through zero at 0.61 eV, but with an ε₂ of 11 that is too damped to count as a plasmon. The lowest zero that is sharp, or has little loss, is the plasmon at 16.03 eV.", "Up to 8 eV, the mean ε₂ of the transitions between bands has local peaks of 43 at 1.1 eV and 17 at 4.2 eV. It is already over 1 at 0.3 eV, the lowest energy that is looked at, so no onset is given. A clear window, in which it stays under 1 just above the plasmon, is looked for only where the plasmon lies under 5 eV.", "At 633 nm, by axis, ε is −0.82 + 20i across c and 0.92 + 25i along c. Depending on the polarisation, it reflects 54% across c and 56% along c, a contrast of 2 points.", "Between 0.5 and 5 eV, a small sphere of it in water absorbs with its most prominent peak at 2.48 eV, where its cross-section for each volume is 19 μm² per μm³ and ε is 0.29 + 12i for the polarisation that absorbs most. By 5 eV that cross-section has risen further, to 40. The sphere's plasmon needs ε₁ near −3.5 and a small ε₂.", "From 1.85 eV to 2.00 eV, ε₁ is negative for one polarisation and positive for another, and that is the widest of several such stretches. But to count as hyperbolic it has to be larger in size than ε₂ in both, and no such range is 0.05 eV wide. Within that stretch it comes nearest at 1.92 eV, where ε is −0.90 + 21i across c and 1.8 + 26i along c."]}, "run_times": {"this_property": ["r²SCAN single point with independent-particle optics (8 atoms, 490 k-points, 245-point k-mesh for the optics, 109 bands, k·p interpolation between the k-points): 56 s on 4 vCPUs (AMD EPYC)."]}}